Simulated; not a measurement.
{"formula": "CrGaAl", "space_group": "P4_2/mmc", "property": "optical response and colour of a metal", "method": {"name": "r²SCAN", "program": "dft", "known_error": "In our tests on 21 metals, its reflectance near 633 nm missed the measured one by 4 percentage points in the median, but by 19 to 28 in copper, TiN and AuAl₂, and in an earlier test by 38 in VN."}, "notes": ["The spectrum is that of independent particles, without local fields or spin–orbit coupling. The free electrons' damping isn't calculated, but taken as 0.1 eV. The transitions between bands are smeared by 0.1 eV, and their lifetimes, which would smooth peaks and dips, are left out.", "A reflectance is a flat surface's at normal incidence, and the colour is that of its mirror reflection in daylight. They and ε are means over polarisations. The film is free-standing and has that mean ε, and the sunlight is AM1.5G. The sphere is far smaller than the wavelength, and a value for a range is a mean over photon energy.", "These are the figures of the magnetic order that is given, and can change much with that order. The plasma energy and colour can be far off if the moments are false.", "The lowest plasmon is taken as the first energy at which ε₁ rises through zero with an ε₂ under 2, or under 5 if that zero is sharp. The strongest peak of energy loss can lie far higher. Over 8 eV ε₁ often grazes zero, so the plasmon can be many eV wide, and another zero could have counted. Its energy hasn't been tested against measurement.", "The remaining notes are on the crystal's structure and ground state.", "r²SCAN puts the magnetic metals Cr, Fe and Co too low in energy beside many of their compounds, so one that has been made can seem unstable, most of all where that element is among its competing phases.", "r²SCAN can give a metal moments that are too large, or that the real one lacks, and can choose the wrong order.", "r²SCAN's large moments on Cr made several metals' volumes over 5% too large in our tests."], "structure": {"cell": {"a": 4.391, "c": 5.343}, "sites": [["Cr", "2e", 0, 0, 0.25], ["Ga", "2c", 0, 0.5, 0], ["Al", "2d", 0, 0.5, 0.5]], "relaxed_in": "r²SCAN", "starting_structure": "a calculated one from the Alexandria database"}, "values": {"unscreened_plasma_energy_of_free_electrons_eV": 2.79, "least_unscreened_plasma_energy_over_polarisations_eV": 2.15, "polarisation_of_plasmon_and_onset": "across c", "lowest_plasmon_eV": 15.49, "interband_onset_eV": null, "reflectance_percent": {"450 nm": 59, "550 nm": 50, "633 nm": 44, "650 nm": 43}, "permittivity_at_633_nm": {"ε1": 20, "ε2": 13}, "interband_ε2": {"0.5 eV": 19, "0.75 eV": 7.8, "1 eV": 5.2, "1.25 eV": 6.5, "1.5 eV": 8.2, "2 eV": 14, "3 eV": 21, "5 eV": 11}, "colour_CIELAB": {"L*": 76, "a*": -1, "b*": -8, "C*": 9}, "sunlight_absorbed_by_an_opaque_piece_percent": 54, "daylight_through_a_10_nm_film_percent": 18, "width_of_hyperbolic_range_eV": 0.0, "absorption_of_a_small_sphere_in_water_um2_per_um3": {"400 to 700 nm": 7.5, "700 to 1350 nm": 3.9}, "mean_interband_ε2_from_800_to_2500_nm": 8.0}, "ground_state": {"method": "r²SCAN", "program": "dft", "energy_above_hull_meV_per_atom": 111, "magnetic_order": "antiferromagnetic"}, "notes_on_the_results": {"notes": ["The free electrons' plasma energy is 2.79 eV (3.1 across c and 2.2 along c). The plasmon is given for light polarised across c, where the crystal conducts best. That polarisation's ε₁ first rises through zero at 0.92 eV, but with an ε₂ of 6.3 that is too damped to count as a plasmon. The lowest zero that is sharp, or has little loss, is the plasmon at 15.49 eV.", "Up to 8 eV, the mean ε₂ of the transitions between bands has local peaks of 28 at 2.8 eV and 11 at 5.0 eV. For light polarised across c, the ε₂ of the transitions between bands is already over 1 at 0.3 eV, the lowest energy that is looked at, so no onset is given. A clear window, in which it stays under 1 just above the plasmon, is looked for only where the plasmon lies under 5 eV.", "At 633 nm, by axis, ε is 14 + 8.9i across c and 34 + 23i along c. Depending on the polarisation, it reflects 38% across c and 55% along c, a contrast of 17 points.", "Between 0.5 and 5 eV, a small sphere of it in water absorbs with its most prominent peak at 4.25 eV, where its cross-section for each volume is 48 μm² per μm³ and ε is −1.0 + 5.9i for the polarisation that absorbs most. The sphere's plasmon needs ε₁ near −3.5 and a small ε₂.", "From 4.31 eV to 5.19 eV, ε₁ is negative for one polarisation and positive for another, and that is the widest of several such stretches. But to count as hyperbolic it has to be larger in size than ε₂ in both, and no such range is 0.05 eV wide. Within that stretch it comes nearest at 5.01 eV, where ε is −2.4 + 10i across c and 3.2 + 13i along c."]}, "run_times": {"this_property": ["r²SCAN single point with independent-particle optics (6 atoms, 864 k-points, 73 bands, k·p interpolation between the k-points, spin-polarised): 3.0 min on 4 vCPUs (Intel Xeon)."]}}